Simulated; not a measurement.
{"formula": "C10H18", "space_group": "P2_1/c", "property": "Bader charges", "method": {"name": "r²SCAN+rVV10, with Bader's analysis of the density", "program": "our DFT code", "known_error": "In our tests on over 100 crystals, our DFT code's and VASP's mean charges of an element differed by 0.01 e in the median, and by about 0.3 e at most, in perchlorates, where our DFT code's match a calculation with all the electrons."}, "notes": ["Sites are numbered by element in the order of the structure's list, and are given only where an element's atoms differ by 0.05 e or more.", "A Bader charge is not an oxidation state: in a salt it's usually smaller, and in an alloy it also counts how the atoms share the space.", "Our own script averages the atoms' charges, and gives any maximum of the density on a bond between two like atoms of a non-metal or metalloid to those atoms.", "The remaining notes are on the crystal's structure and ground state.", "In a crystal of molecules, the gap in r²SCAN+rVV10 was typically 35 to 45% narrower than by G₀W₀ in our tests."], "structure": {"cell": {"a": 11.499, "b": 4.774, "c": 8.469, "beta": 106.59}, "sites": [["C", "4e", 0.0628, 0.061, 0.0096], ["C", "4e", 0.1253, 0.5641, 0.3901], ["C", "4e", 0.2521, 0.0569, 0.9106], ["C", "4e", 0.3149, 0.5826, 0.3], ["C", "4e", 0.4136, 0.7407, 0.3527], ["H", "4e", 0.0555, 0.2111, 0.4922], ["H", "4e", 0.0689, 0.5319, 0.2631], ["H", "4e", 0.12, 0.0275, 0.1361], ["H", "4e", 0.1328, 0.7084, 0.9083], ["H", "4e", 0.2441, 0.2824, 0.8842], ["H", "4e", 0.2738, 0.5547, 0.168], ["H", "4e", 0.3067, 0.0345, 0.0391], ["H", "4e", 0.4559, 0.6564, 0.7691], ["H", "4e", 0.4566, 0.7304, 0.9836]], "relaxed_in": "r²SCAN+rVV10", "starting_structure": "a measured one from the Crystallography Open Database"}, "values": {"mean_charges_e": {"C": -0.02, "H": 0.01}, "charges_of_unlike_sites_e": {"C1": 0.03, "C2": 0.03, "C3": 0.03, "C4": -0.07, "C5": -0.1, "H1": -0.02, "H2": -0.01, "H3": 0.0, "H4": -0.02, "H5": 0.01, "H6": 0.03, "H7": 0.01, "H8": 0.05, "H9": 0.04}, "mean_basin_volumes_Å3": {"C": 10.1, "H": 6.8}}, "ground_state": {"method": "r²SCAN+rVV10", "program": "our DFT code", "energy_above_hull_meV_per_atom": 109, "magnetic_order": "none"}, "notes_on_the_results": {"notes": ["The remaining notes are on the crystal's structure and ground state.", "Its volume ends 8% smaller than in the measured structure from which it began. The calculation leaves out thermal and zero-point expansion."]}, "run_times": {"this_property": ["Our DFT code, r²SCAN+rVV10 single point with Bader charges (56 atoms, 96 k-points): 20 s on 16 vCPUs (AMD EPYC)."]}}